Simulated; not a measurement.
{"formula": "AgPtGaO4", "space_group": "Imma", "property": "surface energy and band edges", "of": {"face": "(1 1 0)", "terminations": ["Ag, with 2 O at 0.91 Å beneath it as cut", "2 O, with PtGa at 0.19 Å beneath it as cut"]}, "method": {"name": "r²SCAN on a slab", "program": "dft"}, "notes": ["The cut breaks 5.2 Ag–O (2.20 to 2.27 Å), 5.2 Ga–O (1.99 Å) and 5.2 Pt–O (2.05 Å) bonds per nm², for the two new faces together.", "The slab's two sides differ, so its energy and stress are their means, and any pair of numbers is in the order of the terminations.", "The slab is bare and stoichiometric. A learned potential (PET-OMat) chose its cut.", "The values leave out spin–orbit coupling.", "The remaining notes are on the crystal's structure and ground state.", "r²SCAN puts Cu's and Ag's filled d levels too high, so such a compound's gap is typically 0.8 to 1.5 eV too narrow, and can close."], "caution": "Some of these results are doubtful; see the notes after them.", "values": {"mean_surface_energy_J_per_m2": null, "ionisation_energy_eV": null, "electron_affinity_eV": null}, "structure": {"cell": {"a": 6.01, "b": 6.388, "c": 8.816}, "sites": [["Ag", "4e", 0, 0.25, 0.6455], ["Pt", "4a", 0, 0, 0], ["Ga", "4c", 0.25, 0.25, 0.25], ["O", "8h", 0, 0.0474, 0.2292], ["O", "8i", 0.2114, 0.25, 0.0204]], "relaxed_in": "r²SCAN", "starting_structure": "a calculated one from the Alexandria database", "slab": {"atoms": 70, "thickness_A": 21.9, "surface_cell": {"a": 6.22, "b": 6.22, "gamma": 90.3}}}, "ground_state": {"method": "r²SCAN", "program": "dft", "energy_above_hull_meV_per_atom": 46, "magnetic_order": "none"}, "notes_on_the_results": {"notes": ["As cut, the slab has an electric field inside, from a polar cut or from charge that passes between its sides, and it wasn't relaxed. Another termination of this face needn't have one. Such a field tilts a slab's levels, and makes its energy depend on its thickness. So its figures are unreliable, and none is given as a value."], "on_the_method": {"known_error": "None applies, since it gives no value."}}, "run_times": {"this_property": ["The learned potential PET-OMat, first guess at the structure, which DFT may not use (14 atoms): 9 s on 4 vCPUs (Intel Xeon).", "The learned potential PET-OMat, screening and relaxations of candidate slabs, 3 runs (at most 128 atoms): from 2.7 min (1 face) to 14 min (12 faces) on 16 vCPUs, summing to 21 min.", "r²SCAN single point, 23 runs: from 16 s (84 atoms, 4 k-points, cell with vacuum) to 17 min (140 atoms, 54 k-points, cell with vacuum) on 16 vCPUs, summing to 54 min.", "r²SCAN single point, 6 runs: from 14 s (14 atoms, 80 k-points) to 52 s (28 atoms, 48 k-points) on 4 vCPUs (Intel Xeon), summing to 3.0 min.", "r²SCAN relaxation in a fixed cell, 10 runs (cell with vacuum): from 16 s (42 atoms, 9 k-points, 5 steps) to 6.5 min (140 atoms, 24 k-points, 4 steps) on 16 vCPUs, summing to 18 min.", "r²SCAN single point with band energies, 4 runs (cell with vacuum): from 1.8 min (70 atoms, 81 k-points, bands at 13 k-points) to 8.1 min (140 atoms, 16 k-points, bands at 16 k-points) on 16 vCPUs, summing to 19 min.", "r²SCAN single point with band energies, 2 runs (14 atoms, bands at 1 k-point): 12 s (48 k-points) and 18 s (108 k-points) on 4 vCPUs (Intel Xeon).", "HSE06 single point with band energies (14 atoms, 108 k-points, bands at 6 k-points): 28 s on 16 vCPUs (AMD EPYC).", "HSE06 single point, 4 runs (cell with vacuum): from 2.2 min (84 atoms, 2 k-points) to 10 min (84 atoms, 8 k-points) on 16 vCPUs (Intel Xeon), summing to 20 min.", "Together these used 36 vCPU-hours.", "These runs were for 7 cuts of its faces together."]}}